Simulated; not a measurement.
{"formula": "Ba4SrO5", "space_group": "I4/m", "property": "point defect", "of": {"defect": "La on Ba's site"}, "method": {"name": "DD-RSH-CAM supercell at one k-point, with the atoms held where r²SCAN left them after a search in PBEsol, and corrected for its size", "program": "VASP 6.6.1, with our DFT code for the band gap and the permittivities, and pydefect 0.10.1 for the correction", "known_error": "Seventeen donors' levels were 0.19 eV from measured ones on average, but the six deeper than 0.1 eV were 0.4 off and the worst 1.7."}, "notes": ["Charges from +1 to −1 were calculated, in a supercell of 50 atoms whose images lie 10.2 Å apart. There, at one mean-value k-point, away from Γ, VASP relaxed eight defect structures with PBEsol, and then, with r²SCAN, the best at each charge that the defect held. A relaxation stops, often at its first step in the second functional, once it is predicted to gain under 4 meV more in the first or 8 meV in the second, and that gain is counted. One that runs out of steps may have up to 50 meV left. The size correction (after Kumagai and Oba) uses a static permittivity of 44 to 67 by axis.", "Only the nearest neighbours are listed, so longer bonds may be left out.", "The remaining notes are on the crystal's structure and ground state.", "The gap in r²SCAN is typically 20 to 30% too narrow, by our tests."], "caution": "Some of these results are doubtful; see the notes after them.", "values": {"host_band_gap_eV": 4.8, "stable_charges": [1, 0], "transition_levels": [{"charges": "+1/0", "above_valence_band_eV": 4.8, "below_conduction_band_eV": 0.0, "kind": "shallow donor"}]}, "structure": {"cell": {"a": 8.648, "c": 5.472}, "sites": [["Ba", "8h", 0.2024, 0.3985, 0], ["Sr", "2a", 0, 0, 0], ["O", "2b", 0, 0, 0.5], ["O", "8h", 0.0953, 0.7137, 0]], "relaxed_in": "r²SCAN", "starting_structure": "a calculated one from the Alexandria database"}, "ground_state": {"method": "r²SCAN", "program": "our DFT code", "energy_above_hull_meV_per_atom": 15, "magnetic_order": "none"}, "notes_on_the_results": {"notes": ["VASP then ran DD-RSH-CAM on two of the defect's structures and on the perfect cell, with the atoms held. Those are the states that were stable in r²SCAN or might become so, and the hybrid hasn't tested any other charge. The valence-band top is the perfect cell's highest level, moved by r²SCAN's step from its k-point to the true top, and the gap of 4.8 eV is DD-RSH-CAM's by our DFT code. DD-RSH-CAM's share of exact exchange falls from 100% at short range to 26% at long range, which is the inverse of the crystal's electronic permittivity, and is half way between at 0.4 Å.", "As the Fermi level rises through the gap, the defect's charge goes from +1 to 0. (+1/0) is shallow: no deeper state of its electron was found, and a hydrogen-like model with a calculated band mass of 0.49 free-electron masses binds it by under 0.01 eV. No negative state was found to be stable in the gap.", "Counting from the valence-band top, the study from r²SCAN's energies, in HSE06's gap of 3.5 eV, has (+1/0) shallow, under 0.01 eV from the conduction-band bottom by a hydrogen-like model.", "At a charge of +1, it has 6 O at 2.50 Å, where Ba had 6 O at 2.72 to 2.88 Å.", "In DD-RSH-CAM some of the charge is in a band at a charge of 0, so that state is left out.", "Where La has a partly filled d or f shell, its levels are less sure, since its structures and spins are r²SCAN's, and a hybrid too can misplace such a shell. At a charge of −1 the extra electrons spread widely from each of the search's usual starting structures that settled in PBEsol, whose conduction band lies too low. So four distorted starting structures were relaxed again at a k-point where that band lies 0.63 eV higher. None gave a settled structure with those electrons localised in the gap. A DX centre isn't ruled out.", "These further numbers aren't settled. A state at a charge of 0 isn't counted, since some of the charge is in a band. If it is counted, then by DD-RSH-CAM's own states, at +1 and 0, (+1/0) lies 0.32 eV below the conduction-band bottom. The energy of so spread an electron depends on the cell. At its one k-point, the perfect crystal's lowest empty level lies 0.15 eV above the conduction-band bottom, and the electron gains up to 0.46 eV by exchange with itself.", "A shallow level's depth isn't the hybrid's own, since the model takes its mass and permittivity from the study in r²SCAN. In our tests on nine oxides of Zn, Cd or main-group metals, DD-RSH-CAM's gap was always wider than the measured one, by 0.7 eV on average. So this gap may be too wide, and levels may lie nearer one edge or both than is given."]}, "run_times": {"this_property": ["Our DFT code, r²SCAN DFPT permittivity and Born charges with their ground state (10 atoms, 96 k-points, further k-points of its own for the field's response): 9 s on 16 vCPUs (AMD EPYC).", "Our DFT code, RPA@r²SCAN dielectric matrix at one q-point with its ground state (10 atoms, 3 k-points, 854 empty bands, 150 eV screening cutoff): 15 s on 16 vCPUs (AMD EPYC).", "Our DFT code, DD-RSH-CAM single point (10 atoms, 45 k-points): 50 s on 16 vCPUs (AMD EPYC).", "Our DFT code, DD-RSH-CAM's screened stand-in single point with band energies (10 atoms, 45 k-points, bands at 2 k-points): 54 s on 16 vCPUs (AMD EPYC).", "Our DFT code, r²SCAN single point (10 atoms, 45 k-points): 5 s on 4 vCPUs (AMD EPYC).", "Our DFT code, HSE06 single point with band energies (10 atoms, 45 k-points, bands at 2 k-points): 31 s on 16 vCPUs (AMD EPYC).", "Our DFT code, r²SCAN single point with band energies (10 atoms, 6×6×6 k-mesh, bands at 4 k-points): 8 s on 4 vCPUs (AMD EPYC).", "Our DFT code, r²SCAN DFPT Γ-point phonons, permittivity and Born charges with their ground state (10 atoms, 96 k-points, further k-points of its own for the field's response): 28 s on 16 vCPUs (AMD EPYC).", "pydefect, finite-size charge corrections, 8 runs: 3 s each on 4 vCPUs (AMD EPYC), summing to 24 s.", "Its runs, timed or not, include those on the perfect crystal, and the semilocal search for the defect's structures."]}}